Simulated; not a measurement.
{"formula": "KLiMnS2", "space_group": "I-4m2", "property": "Bader charges", "method": {"name": "r²SCAN, with Bader's analysis of the density", "program": "our DFT code", "known_error": "In our tests on over 100 crystals, our DFT code's and VASP's mean charges of an element differed by 0.01 e in the median, and by about 0.3 e at most, in perchlorates, where our DFT code's match a calculation with all the electrons."}, "notes": ["A Bader charge is not an oxidation state: in a salt it's usually smaller, and in an alloy it also counts how the atoms share the space.", "Our own script averages the atoms' charges, and gives any maximum of the density on a bond between two like atoms of a non-metal or metalloid to those atoms.", "The remaining notes are on the crystal's structure and ground state.", "r²SCAN can choose the wrong magnetic order, or give one to a crystal that really has none."], "caution": "The crystal's structure or ground state is in some doubt; see the notes after the results.", "structure": {"cell": {"a": 4.023, "c": 13.163}, "sites": [["K", "2a", 0, 0, 0], ["Li", "2c", 0, 0.5, 0.25], ["Mn", "2d", 0, 0.5, 0.75], ["S", "4e", 0, 0, 0.3508]], "relaxed_in": "r²SCAN", "starting_structure": "a calculated one from the Materials Project"}, "values": {"mean_charges_e": {"K": 0.84, "Li": 0.87, "Mn": 1.1, "S": -1.4}, "mean_basin_volumes_Å3": {"K": 22.0, "Li": 3.2, "Mn": 13.8, "S": 33.7}}, "ground_state": {"method": "r²SCAN", "program": "our DFT code", "energy_above_hull_meV_per_atom": 0, "magnetic_order": "antiferromagnetic"}, "notes_on_the_results": {"notes": ["The remaining notes are on the crystal's structure and ground state.", "Without a U, the gap in r²SCAN of a compound with moments on an open d shell can be several times too narrow."]}, "run_times": {"this_property": ["Our DFT code, r²SCAN single point with Bader charges (10 atoms, 200 k-points, spin-polarised): 64 s on 4 vCPUs (Intel Xeon)."]}}